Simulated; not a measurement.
{"formula": "CoSeO3·2H2O", "space_group": "P2_1/c", "property": "magnetic ordering temperature, exchange couplings and magnons", "method": {"name": "r²SCAN+U (U = 2.3 eV on Co) fit to collinear orders' energies, with a classical Monte Carlo", "program": "The DFT code and UppASD 6.0.2", "known_error": "On oxides and fluorides with a U it was mostly too low, and came within a quarter of the measured ordering temperature for 7 of 9 in our first test but only 1 of 11 in a second, where it gave 0.1 to 2 times the measured one, and it was far too high for a ferromagnetic iodide."}, "notes": ["The couplings are from the energies of collinear orders, with the relaxed crystal held. 14 runs were made, in cells of up to 88 atoms. The k-meshes have 12 to 24 points.", "The Curie–Weiss temperature is much rougher than an ordering temperature, and can have the wrong sign where couplings compete.", "A coupling's neighbours are the number of such pairs that an atom of its first site has, on average.", "With the same couplings, quantum spins S would have mean-field and Curie–Weiss temperatures (S + 1)/S times as large as these classical ones.", "With a U the couplings and magnons may still be too strong. Classical spins order too low, which can hide that in the temperature.", "The remaining notes are on the crystal's structure and ground state.", "In our tests on oxides, the gap in r²SCAN with a U missed measured ones by 0.5 eV on average, and was about as often too wide as too narrow.", "r²SCAN+U can choose the wrong magnetic order, or give one to a crystal that really has none."], "caution": "Some of these results are doubtful; see the notes after them.", "values": {"neel_temperature_K": 6.6, "mean_field_temperature_K": 22, "curie_weiss_temperature_K": -5.7, "model_keeps_the_order": true, "magnon_bandwidth_meV": 6.3, "fastest_magnon_speed_km_per_s": 2.0, "mean_spins_with_what_they_induce_μB": {"Co": 3.0}, "chief_couplings": [{"pair": "Co–Co", "distance_Å": 3.12, "neighbours": 1, "spins": "parallel", "J_meV": 2.98}, {"pair": "Co–Co", "distance_Å": 5.09, "neighbours": 1, "spins": "opposed", "J_meV": -0.96}, {"pair": "Co–Co", "distance_Å": 5.71, "neighbours": 2, "spins": "opposed", "J_meV": -0.65}, {"pair": "Co–Co", "distance_Å": 6.03, "neighbours": 2, "spins": "parallel", "J_meV": -0.43}, {"pair": "Co–Co", "distance_Å": 6.51, "neighbours": 2, "spins": "opposed", "J_meV": -0.67}]}, "structure": {"cell": {"a": 6.511, "b": 8.72, "c": 9.29, "beta": 125.73}, "sites": [["Co", "4e", 0.1729, 0.1357, 0.0219], ["H", "4e", 0.0917, 0.1285, 0.6476], ["H", "4e", 0.3081, 0.0692, 0.629], ["H", "4e", 0.3057, 0.5173, 0.8009], ["H", "4e", 0.4344, 0.1462, 0.3775], ["Se", "4e", 0.2296, 0.656, 0.3372], ["O", "4e", 0.0841, 0.6694, 0.7649], ["O", "4e", 0.1412, 0.5963, 0.4706], ["O", "4e", 0.1662, 0.1396, 0.582], ["O", "4e", 0.4098, 0.0618, 0.2967], ["O", "4e", 0.4654, 0.2046, 0.0041]], "relaxed_in": "r²SCAN+U (U = 2.3 eV on Co)", "starting_structure": "a measured one from the Crystallography Open Database"}, "ground_state": {"method": "r²SCAN+U", "program": "dft", "energy_above_hull_meV_per_atom": 0, "magnetic_order": "antiferromagnetic"}, "notes_on_the_results": {"notes": ["They are fitted to E = −Σ J e·e over pairs of unit vectors, so a positive J favours parallel spins. There are 7 couplings, out to 6.5 Å, which take in those of longer bonds. Of the couplings, 2 are too small to tell from none, and taken as none. The fit misses the energies by 0.02 meV per spin, where those energies span 5.2 meV per spin.", "All of one atom's couplings add up to: Co +5.72 meV. In such a sum each counts as positive where it favours this order. In the model, parallel spins lie 3.6 meV per spin above this order, with the structure held.", "Cooled in UppASD, the model ends in a spiral or canted state, 0.01 meV per spin below this order. That gain is only 0.3% of the cooled state's energy. In that state the Co–Co pairs at 5.71 Å that are opposed in this order have a mean cosine of −0.90, and the Co–Co pairs at 6.03 Å that are parallel in this order have a mean cosine of +0.70. That is so near to this order that it counts as the same.", "The magnons are from linear spin-wave theory without anisotropy. The long waves' speed in the slowest direction couldn't be settled."]}, "run_times": {"this_property": ["r²SCAN+U single point, 14 runs (spin-polarised): from 16 s (44 atoms, 24 k-points) to 37 s (88 atoms, 18 k-points) on 16 vCPUs (AMD EPYC), summing to 6.7 min.", "UppASD, classical Heisenberg Monte Carlo temperature scan with the model's ground state and spin waves (8 spins and 32 couplings per cell, supercells of some thousands of spins): 82 s on 16 vCPUs (AMD EPYC).", "Together these used 2.1 vCPU-hours."]}}